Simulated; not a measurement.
{"formula": "MgMnGe", "space_group": "P4/nmm", "property": "optical response and colour of a metal", "method": {"name": "r²SCAN", "program": "dft", "known_error": "In our tests on 21 metals, its reflectance near 633 nm missed the measured one by 4 percentage points in the median, but by 19 to 28 in copper, TiN and AuAl₂, and in an earlier test by 38 in VN."}, "notes": ["The spectrum is that of independent particles, without local fields or spin–orbit coupling. The free electrons' damping isn't calculated, but taken as 0.1 eV. The transitions between bands are smeared by 0.1 eV, and their lifetimes, which would smooth peaks and dips, are left out.", "A reflectance is a flat surface's at normal incidence, and the colour is that of its mirror reflection in daylight. They and ε are means over polarisations. The film is free-standing and has that mean ε, and the sunlight is AM1.5G. The sphere is far smaller than the wavelength, and a value for a range is a mean over photon energy.", "These are the figures of the magnetic order that is given, and can change much with that order. The plasma energy and colour can be far off if the moments are false.", "The lowest plasmon is taken as the first energy at which ε₁ rises through zero with an ε₂ under 2, or under 5 if that zero is sharp. The strongest peak of energy loss can lie far higher. Over 8 eV ε₁ often grazes zero, so the plasmon can be many eV wide, and another zero could have counted. Its energy hasn't been tested against measurement.", "The remaining notes are on the crystal's structure and ground state.", "r²SCAN can give a metal moments that are too large, or that the real one lacks, and can choose the wrong order.", "r²SCAN's large moments on Mn made several metals' volumes over 5% too large in our tests."], "structure": {"origin_choice": 2, "cell": {"a": 4.012, "c": 6.538}, "sites": [["Mg", "2c", 0.25, 0.25, 0.3377], ["Mn", "2a", 0.75, 0.25, 0], ["Ge", "2c", 0.25, 0.25, 0.7557]], "relaxed_in": "r²SCAN", "starting_structure": "a measured one from the Crystallography Open Database"}, "values": {"unscreened_plasma_energy_of_free_electrons_eV": 1.91, "least_unscreened_plasma_energy_over_polarisations_eV": 1.74, "polarisation_of_plasmon_and_onset": "across c", "lowest_plasmon_eV": 15.76, "interband_onset_eV": null, "reflectance_percent": {"450 nm": 47, "550 nm": 51, "633 nm": 48, "650 nm": 48}, "permittivity_at_633_nm": {"ε1": 13, "ε2": 20}, "interband_ε2": {"0.5 eV": 7.6, "0.75 eV": 7.9, "1 eV": 12, "1.25 eV": 12, "1.5 eV": 16, "2 eV": 19, "3 eV": 16, "5 eV": 12}, "colour_CIELAB": {"L*": 76, "a*": -4, "b*": 2, "C*": 5}, "sunlight_absorbed_by_an_opaque_piece_percent": 54, "daylight_through_a_10_nm_film_percent": 21, "width_of_hyperbolic_range_eV": 0.0, "absorption_of_a_small_sphere_in_water_um2_per_um3": {"400 to 700 nm": 11, "700 to 1350 nm": 3.2}, "mean_interband_ε2_from_800_to_2500_nm": 11}, "ground_state": {"method": "r²SCAN", "program": "dft", "energy_above_hull_meV_per_atom": 0, "magnetic_order": "antiferromagnetic"}, "notes_on_the_results": {"notes": ["The free electrons' plasma energy is 1.91 eV (2.0 across c and 1.7 along c). The plasmon is given for light polarised across c, where the crystal conducts best. That polarisation's ε₁ first rises through zero at 0.47 eV, but with an ε₂ of 11 that is too damped to count as a plasmon. The lowest zero that is sharp, or has little loss, is the plasmon at 15.76 eV.", "Up to 8 eV, the mean ε₂ of the transitions between bands has a local peak of 23 at 2.3 eV. For light polarised across c, the ε₂ of the transitions between bands is already over 1 at 0.3 eV, the lowest energy that is looked at, so no onset is given. A clear window, in which it stays under 1 just above the plasmon, is looked for only where the plasmon lies under 5 eV.", "At 633 nm, depending on the polarisation, it reflects 51% across c and 42% along c, a contrast of 9 points.", "The absorption of a small sphere of it in water has no strong, clear peak between 0.5 and 5 eV, but rises to 44 μm² per μm³ by 5 eV. The sphere's plasmon needs ε₁ near −3.5 and a small ε₂.", "From 3.09 eV to 3.73 eV, ε₁ is negative for one polarisation and positive for another, and that is the widest of several such stretches. But to count as hyperbolic it has to be larger in size than ε₂ in both, and no such range is 0.05 eV wide. Within that stretch it comes nearest at 3.48 eV, where ε is −1.5 + 11i across c and 4.1 + 13i along c."]}, "run_times": {"this_property": ["r²SCAN single point with independent-particle optics (6 atoms, 810 k-points, 42 empty bands, spin-polarised): 17 min on 4 vCPUs (AMD EPYC)."]}}